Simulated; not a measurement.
{"formula": "LaRu2RhB2", "space_group": "Cmmm", "property": "optical response and colour of a metal", "method": {"name": "r²SCAN", "program": "dft", "known_error": "In our tests on 21 metals, its reflectance near 633 nm missed the measured one by 4 percentage points in the median, but by 19 to 28 in copper, TiN and AuAl₂, and in an earlier test by 38 in VN."}, "notes": ["The spectrum is that of independent particles, without local fields or spin–orbit coupling. The free electrons' damping isn't calculated, but taken as 0.1 eV. The transitions between bands are smeared by 0.1 eV, and their lifetimes, which would smooth peaks and dips, are left out.", "A reflectance is a flat surface's at normal incidence, and the colour is that of its mirror reflection in daylight. They and ε are means over polarisations. The film is free-standing and has that mean ε, and the sunlight is AM1.5G. The sphere is far smaller than the wavelength, and a value for a range is a mean over photon energy. The dip is the lowest clear local minimum from 390 to 750 nm, and its place is only rough.", "r²SCAN misplaces the f levels of La, so the transitions from or to them are unreliable.", "The lowest plasmon is taken as the first energy at which ε₁ rises through zero with an ε₂ under 2, or under 5 if that zero is sharp. The strongest peak of energy loss can lie far higher. Over 8 eV ε₁ often grazes zero, so the plasmon can be many eV wide, and another zero could have counted. Its energy hasn't been tested against measurement."], "values": {"unscreened_plasma_energy_of_free_electrons_eV": 4.33, "least_unscreened_plasma_energy_over_polarisations_eV": 3.67, "polarisation_of_plasmon_and_onset": "along c", "lowest_plasmon_eV": 13.52, "interband_onset_eV": null, "reflectance_percent": {"450 nm": 47, "550 nm": 44, "633 nm": 50, "650 nm": 51}, "permittivity_at_633_nm": {"ε1": 1.7, "ε2": 17}, "dip_in_reflectance": {"wavelength_nm": 500, "reflectance_percent": 44}, "interband_ε2": {"0.5 eV": 24, "0.75 eV": 29, "1 eV": 34, "1.25 eV": 31, "1.5 eV": 22, "2 eV": 16, "3 eV": 18, "5 eV": 9.0}, "colour_CIELAB": {"L*": 73, "a*": 5, "b*": -1, "C*": 5}, "sunlight_absorbed_by_an_opaque_piece_percent": 46, "daylight_through_a_10_nm_film_percent": 29, "width_of_hyperbolic_range_eV": 0.0, "absorption_of_a_small_sphere_in_water_um2_per_um3": {"400 to 700 nm": 12, "700 to 1350 nm": 5.6}, "mean_interband_ε2_from_800_to_2500_nm": 29}, "structure": {"cell": {"a": 5.639, "b": 9.587, "c": 3.008}, "sites": [["La", "2a", 0, 0, 0], ["Ru", "4f", 0.25, 0.25, 0.5], ["Rh", "2c", 0.5, 0, 0.5], ["B", "4i", 0, 0.3269, 0]], "relaxed_in": "r²SCAN", "starting_structure": "a guess, made by putting other elements into another crystal's structure, and relaxing or resizing it with learned potentials"}, "ground_state": {"method": "r²SCAN", "program": "dft", "energy_above_hull_meV_per_atom": 28, "magnetic_order": "none"}, "notes_on_the_results": {"notes": ["The free electrons' plasma energy is 4.33 eV (3.8 along a, 3.7 along b and 5.3 along c). The plasmon is given for light polarised along c, where the crystal conducts best. That polarisation's ε₁ first rises through zero at 1.51 eV, but with an ε₂ of 12 that is too damped to count as a plasmon. The lowest zero that is sharp, or has little loss, is the plasmon at 13.52 eV.", "Up to 8 eV, the mean ε₂ of the transitions between bands has local peaks of 34 at 1.0 eV and 19 at 3.1 eV. For light polarised along c, the ε₂ of the transitions between bands is already over 1 at 0.3 eV, the lowest energy that is looked at, so no onset is given. A clear window, in which it stays under 1 just above the plasmon, is looked for only where the plasmon lies under 5 eV.", "At 633 nm, by axis, ε is −0.10 + 20i along a, −2.9 + 16i along b and 8.2 + 15i along c. Depending on the polarisation, it reflects 54% along a, 54% along b and 43% along c, a contrast of 11 points.", "The absorption of a small sphere of it in water has no strong, clear peak between 0.5 and 5 eV, but rises to 52 μm² per μm³ by 5 eV. The sphere's plasmon needs ε₁ near −3.5 and a small ε₂.", "From 0.55 eV to 1.40 eV, ε₁ is negative for one polarisation and positive for another, and that is the widest of several such stretches. But to count as hyperbolic it has to be larger in size than ε₂ in both, and no such range is 0.05 eV wide. Within that stretch it comes nearest at 0.76 eV, where ε is 5.7 + 35i along a, 21 + 37i along b and −22 + 29i along c."]}, "run_times": {"this_property": ["r²SCAN single point with independent-particle optics (6 atoms, 672 k-points, 168-point k-mesh for the optics, 87 bands, k·p interpolation between the k-points): 66 s on 4 vCPUs (AMD EPYC)."]}}